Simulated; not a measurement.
{"material": "amorphous Ti₀.₈La₀.₂O₁.₉ on GaN", "family": "amorphous insulators on GaN and silicon carbide", "design": {"channel": "GaN", "host": "Ti", "guest": "La", "share": 0.2, "nitrogen": 0}, "what": "one periodic stack of amorphous Ti₀.₈La₀.₂O₁.₉ and GaN(0001), with two interfaces", "formula": "Ga120La8Ti32H18N120O85", "method": "Quenched from the melt with the learned potential PET-MAD, and partly relaxed in r²SCAN with the channel's inner planes held. The barriers use this stack's line-up, HSE06 edges for the channel, and dielectric-dependent PBE0 edges for the vibrating glass. The channel is two mirrored halves, whose backs are capped with hydrogen and face each other across a gap.", "check_against_measurements": {"summary": "Barriers for holes were compared with 18 photoemission values from three groups, mostly of simple oxides on GaN. A change of insulator within one group's values was 0.63 eV off, against 1.03 eV for predicting no change, but among the metal oxides alone it was hardly better than predicting no change. Barriers for electrons failed the same check (1.6 eV off, no better than no change), and oxynitrides, the interface's own dipole and the other properties are unchecked.", "properties": {"barrier for holes": {"bar": "missed, with an error in a change of 0.63 eV, where 0.5 was allowed and predicting no change gives 1.03", "least_change_taken_as_resolved": "0.65 eV"}}, "failed": {"barrier for electrons": "an error in a change of 1.63 eV, against a bar of 0.50 and 1.60 for predicting no change"}}, "known_limit": "Against 12 measured cases on GaN and SiC, ten of this method's conduction edges were within about 0.8 eV, as often high as low. MgO's was about 3 eV too low, and that of an oxide of Al and Ti 1.5 eV too high. So a change in the barrier for electrons between insulators was no better than predicting none.", "caveats": ["By our own rule, a cell is partly crystallised if its cations' strongest Bragg peak is over half a perfect crystal's. Glassy ones have 0.15 to 0.4 of it, and some lie between.", "The hybrid's gaps of these glasses can miss those of real films by about 2 eV either way. Silica's is 9.9 eV against a measured 8.9 (Afanas'ev and Stesmans, 2000), and MgO's barriers on GaN are 2.3 eV for holes and 0.1 for electrons, against a measured 1.2 and 2.8 (Supardan and colleagues, 2019)."], "against_photoemission": "This very pair wasn't compared. In the check's TiO₂ on GaN, the insulator's conduction edge over the channel's valence edge is 0.53 eV above one group's measured value, and the barrier for holes is 0.34 eV above one group's measured value. This design may miss by another amount.", "quench_ps": 13.8, "partly_crystallised": false, "strongest_bragg_peak_of_the_cations": 0.273, "barriers_ev": {"electrons": 0.944, "holes": 0.731}, "r2scan_gap_at_one_k_point_ev": 2.4, "largest_force_left_ev_angstrom": 0.116, "structure_from_learned_potential": {"lattice_angstrom": [[9.567, 5.524, 0.0], [-9.567, 5.524, 0.0], [0.0, 0.0, 46.81]], "sites_fractional": [["Ga", 0.0016, 0.4995, 0.6027], ["Ga", 0.1642, 0.8312, 0.5998], ["Ga", 0.9945, 0.9943, 0.6009], ["Ga", 0.1643, 0.3304, 0.5991], ["Ga", 0.3303, 0.6638, 0.5987], ["Ga", 0.3285, 0.1626, 0.597], ["Ga", 0.4975, 0.4959, 0.5978], ["Ga", 0.6633, 0.8264, 0.5974], ["Ga", 0.4987, 0.9979, 0.5981], ["Ga", 0.6669, 0.3306, 0.5992], ["Ga", 0.835, 0.6637, 0.5943], ["Ga", 0.8297, 0.1579, 0.6017], ["N", 0.1634, 0.6644, 0.5859], ["N", 0.3306, 0.9966, 0.5855], ["N", 0.1584, 0.1611, 0.5853], ["N", 0.3314, 0.4974, 0.5853], ["N", 0.4985, 0.8298, 0.5848], ["N", 0.4997, 0.33, 0.5852], ["N", 0.6633, 0.6604, 0.584], ["N", 0.8302, 0.9951, 0.5858], ["N", 0.6682, 0.1641, 0.5862], ["N", 0.8358, 0.4947, 0.5855], ["N", 0.001, 0.8343, 0.5848], ["N", 0.9952, 0.3291, 0.5877], ["Ga", 0.1655, 0.666, 0.5443], ["Ga", 0.3327, 0.999, 0.5438], ["Ga", 0.1646, 0.1657, 0.5439], ["Ga", 0.3329, 0.4998, 0.5437], ["Ga", 0.4997, 0.8327, 0.5436], ["Ga", 0.5006, 0.3332, 0.5436], ["Ga", 0.6656, 0.666, 0.5429], ["Ga", 0.8337, 0.0001, 0.5442], ["Ga", 0.6677, 0.1663, 0.5443], ["Ga", 0.8344, 0.4982, 0.5439], ["Ga", 0.0014, 0.8351, 0.5435], ["Ga", 0.9988, 0.3329, 0.5451], ["N", 0.0, 0.5, 0.5302], ["N", 0.1667, 0.8333, 0.5302], ["N", 0.0, 0.0, 0.5302], ["N", 0.1667, 0.3333, 0.5302], ["N", 0.3333, 0.6667, 0.5302], ["N", 0.3333, 0.1667, 0.5302], ["N", 0.5, 0.5, 0.5302], ["N", 0.6667, 0.8333, 0.5302], ["N", 0.5, 0.0, 0.5302], ["N", 0.6667, 0.3333, 0.5302], ["N", 0.8333, 0.6667, 0.5302], ["N", 0.8333, 0.1667, 0.5302], ["Ga", 0.0, 0.5, 0.4884], ["Ga", 0.1667, 0.8333, 0.4884], ["Ga", 0.0, 0.0, 0.4884], ["Ga", 0.1667, 0.3333, 0.4884], ["Ga", 0.3333, 0.6667, 0.4884], ["Ga", 0.3333, 0.1667, 0.4884], ["Ga", 0.5, 0.5, 0.4884], ["Ga", 0.6667, 0.8333, 0.4884], ["Ga", 0.5, 0.0, 0.4884], ["Ga", 0.6667, 0.3333, 0.4884], ["Ga", 0.8333, 0.6667, 0.4884], ["Ga", 0.8333, 0.1667, 0.4884], ["N", 0.1667, 0.6667, 0.4748], ["N", 0.3333, 1.0, 0.4748], ["N", 0.1667, 0.1667, 0.4748], ["N", 0.3333, 0.5, 0.4748], ["N", 0.5, 0.8333, 0.4748], ["N", 0.5, 0.3333, 0.4748], ["N", 0.6667, 0.6667, 0.4748], ["N", 0.8333, 1.0, 0.4748], ["N", 0.6667, 0.1667, 0.4748], ["N", 0.8333, 0.5, 0.4748], ["N", 0.0, 0.8333, 0.4748], ["N", 1.0, 0.3333, 0.4748], ["Ga", 0.1667, 0.6667, 0.4329], ["Ga", 0.3333, 1.0, 0.4329], ["Ga", 0.1667, 0.1667, 0.4329], ["Ga", 0.3333, 0.5, 0.4329], ["Ga", 0.5, 0.8333, 0.4329], ["Ga", 0.5, 0.3333, 0.4329], ["Ga", 0.6667, 0.6667, 0.4329], ["Ga", 0.8333, 1.0, 0.4329], ["Ga", 0.6667, 0.1667, 0.4329], ["Ga", 0.8333, 0.5, 0.4329], ["Ga", 0.0, 0.8333, 0.4329], ["Ga", 1.0, 0.3333, 0.4329], ["N", 0.0, 0.5, 0.4193], ["N", 0.1667, 0.8333, 0.4193], ["N", 0.0, 0.0, 0.4193], ["N", 0.1667, 0.3333, 0.4193], ["N", 0.3333, 0.6667, 0.4193], ["N", 0.3333, 0.1667, 0.4193], ["N", 0.5, 0.5, 0.4193], ["N", 0.6667, 0.8333, 0.4193], ["N", 0.5, 0.0, 0.4193], ["N", 0.6667, 0.3333, 0.4193], ["N", 0.8333, 0.6667, 0.4193], ["N", 0.8333, 0.1667, 0.4193], ["Ga", 0.0, 0.5, 0.3775], ["Ga", 0.1667, 0.8333, 0.3775], ["Ga", 0.0, 0.0, 0.3775], ["Ga", 0.1667, 0.3333, 0.3775], ["Ga", 0.3333, 0.6667, 0.3775], ["Ga", 0.3333, 0.1667, 0.3775], ["Ga", 0.5, 0.5, 0.3775], ["Ga", 0.6667, 0.8333, 0.3775], ["Ga", 0.5, 0.0, 0.3775], ["Ga", 0.6667, 0.3333, 0.3775], ["Ga", 0.8333, 0.6667, 0.3775], ["Ga", 0.8333, 0.1667, 0.3775], ["N", 0.1667, 0.6667, 0.3638], ["N", 0.3333, 1.0, 0.3638], ["N", 0.1667, 0.1667, 0.3638], ["N", 0.3333, 0.5, 0.3638], ["N", 0.5, 0.8333, 0.3638], ["N", 0.5, 0.3333, 0.3638], ["N", 0.6667, 0.6667, 0.3638], ["N", 0.8333, 1.0, 0.3638], ["N", 0.6667, 0.1667, 0.3638], ["N", 0.8333, 0.5, 0.3638], ["N", 0.0, 0.8333, 0.3638], ["N", 1.0, 0.3333, 0.3638], ["H", 0.3333, 1.0, 0.342], ["H", 0.1667, 0.1667, 0.342], ["H", 0.3333, 0.5, 0.342], ["H", 0.5, 0.8333, 0.342], ["H", 0.6667, 0.6667, 0.342], ["H", 0.6667, 0.1667, 0.342], ["H", 0.8333, 0.5, 0.342], ["H", 0.0, 0.8333, 0.342], ["H", 1.0, 0.3333, 0.342], ["Ga", 0.996, 0.4994, 0.0067], ["Ga", 0.1619, 0.8367, 0.0007], ["Ga", 0.9976, 0.0011, 0.0007], ["Ga", 0.1649, 0.3338, 0.9997], ["Ga", 0.3313, 0.6676, 0.9995], ["Ga", 0.3277, 0.1684, 0.0014], ["Ga", 0.4934, 0.4992, 0.0026], ["Ga", 0.6608, 0.8307, 0.998], ["Ga", 0.4931, 0.0036, 0.9993], ["Ga", 0.6581, 0.3326, 0.9991], ["Ga", 0.8313, 0.6686, 0.9974], ["Ga", 0.8307, 0.1701, 0.9968], ["N", 0.1639, 0.6682, 0.013], ["N", 0.3276, 0.0015, 0.0149], ["N", 0.1626, 0.1683, 0.015], ["N", 0.3267, 0.5009, 0.0147], ["N", 0.4971, 0.8372, 0.0126], ["N", 0.4951, 0.3332, 0.0149], ["N", 0.6651, 0.6666, 0.0131], ["N", 0.8266, 0.0007, 0.0116], ["N", 0.6647, 0.1693, 0.0122], ["N", 0.8281, 0.4994, 0.0127], ["N", 0.9938, 0.8317, 0.0138], ["N", 0.9964, 0.3325, 0.0135], ["Ga", 0.1684, 0.6686, 0.0559], ["Ga", 0.3332, 0.0007, 0.0558], ["Ga", 0.1666, 0.1669, 0.0559], ["Ga", 0.332, 0.4998, 0.0558], ["Ga", 0.5004, 0.8344, 0.0547], ["Ga", 0.4992, 0.3328, 0.056], ["Ga", 0.6673, 0.6674, 0.055], ["Ga", 0.832, 0.0001, 0.0544], ["Ga", 0.6667, 0.1669, 0.0545], ["Ga", 0.8307, 0.5002, 0.0556], ["Ga", 0.999, 0.8331, 0.0553], ["Ga", 0.9996, 0.3311, 0.0558], ["N", 0.0, 0.5, 0.0692], ["N", 0.1667, 0.8333, 0.0692], ["N", 0.0, 0.0, 0.0692], ["N", 0.1667, 0.3333, 0.0692], ["N", 0.3333, 0.6667, 0.0692], ["N", 0.3333, 0.1667, 0.0692], ["N", 0.5, 0.5, 0.0692], ["N", 0.6667, 0.8333, 0.0692], ["N", 0.5, 0.0, 0.0692], ["N", 0.6667, 0.3333, 0.0692], ["N", 0.8333, 0.6667, 0.0692], ["N", 0.8333, 0.1667, 0.0692], ["Ga", 0.0, 0.5, 0.111], ["Ga", 0.1667, 0.8333, 0.111], ["Ga", 0.0, 0.0, 0.111], ["Ga", 0.1667, 0.3333, 0.111], ["Ga", 0.3333, 0.6667, 0.111], ["Ga", 0.3333, 0.1667, 0.111], ["Ga", 0.5, 0.5, 0.111], ["Ga", 0.6667, 0.8333, 0.111], ["Ga", 0.5, 0.0, 0.111], ["Ga", 0.6667, 0.3333, 0.111], ["Ga", 0.8333, 0.6667, 0.111], ["Ga", 0.8333, 0.1667, 0.111], ["N", 0.1667, 0.6667, 0.1246], ["N", 0.3333, 1.0, 0.1246], ["N", 0.1667, 0.1667, 0.1246], ["N", 0.3333, 0.5, 0.1246], ["N", 0.5, 0.8333, 0.1246], ["N", 0.5, 0.3333, 0.1246], ["N", 0.6667, 0.6667, 0.1246], ["N", 0.8333, 1.0, 0.1246], ["N", 0.6667, 0.1667, 0.1246], ["N", 0.8333, 0.5, 0.1246], ["N", 0.0, 0.8333, 0.1246], ["N", 1.0, 0.3333, 0.1246], ["Ga", 0.1667, 0.6667, 0.1664], ["Ga", 0.3333, 1.0, 0.1664], ["Ga", 0.1667, 0.1667, 0.1664], ["Ga", 0.3333, 0.5, 0.1664], ["Ga", 0.5, 0.8333, 0.1664], ["Ga", 0.5, 0.3333, 0.1664], ["Ga", 0.6667, 0.6667, 0.1664], ["Ga", 0.8333, 1.0, 0.1664], ["Ga", 0.6667, 0.1667, 0.1664], ["Ga", 0.8333, 0.5, 0.1664], ["Ga", 0.0, 0.8333, 0.1664], ["Ga", 1.0, 0.3333, 0.1664], ["N", 0.0, 0.5, 0.1801], ["N", 0.1667, 0.8333, 0.1801], ["N", 0.0, 0.0, 0.1801], ["N", 0.1667, 0.3333, 0.1801], ["N", 0.3333, 0.6667, 0.1801], ["N", 0.3333, 0.1667, 0.1801], ["N", 0.5, 0.5, 0.1801], ["N", 0.6667, 0.8333, 0.1801], ["N", 0.5, 0.0, 0.1801], ["N", 0.6667, 0.3333, 0.1801], ["N", 0.8333, 0.6667, 0.1801], ["N", 0.8333, 0.1667, 0.1801], ["Ga", 0.0, 0.5, 0.2219], ["Ga", 0.1667, 0.8333, 0.2219], ["Ga", 0.0, 0.0, 0.2219], ["Ga", 0.1667, 0.3333, 0.2219], ["Ga", 0.3333, 0.6667, 0.2219], ["Ga", 0.3333, 0.1667, 0.2219], ["Ga", 0.5, 0.5, 0.2219], ["Ga", 0.6667, 0.8333, 0.2219], ["Ga", 0.5, 0.0, 0.2219], ["Ga", 0.6667, 0.3333, 0.2219], ["Ga", 0.8333, 0.6667, 0.2219], ["Ga", 0.8333, 0.1667, 0.2219], ["N", 0.1667, 0.6667, 0.2356], ["N", 0.3333, 1.0, 0.2356], ["N", 0.1667, 0.1667, 0.2356], ["N", 0.3333, 0.5, 0.2356], ["N", 0.5, 0.8333, 0.2356], ["N", 0.5, 0.3333, 0.2356], ["N", 0.6667, 0.6667, 0.2356], ["N", 0.8333, 1.0, 0.2356], ["N", 0.6667, 0.1667, 0.2356], ["N", 0.8333, 0.5, 0.2356], ["N", 0.0, 0.8333, 0.2356], ["N", 1.0, 0.3333, 0.2356], ["H", 0.3333, 1.0, 0.2574], ["H", 0.1667, 0.1667, 0.2574], ["H", 0.3333, 0.5, 0.2574], ["H", 0.5, 0.8333, 0.2574], ["H", 0.6667, 0.6667, 0.2574], ["H", 0.6667, 0.1667, 0.2574], ["H", 0.8333, 0.5, 0.2574], ["H", 0.0, 0.8333, 0.2574], ["H", 1.0, 0.3333, 0.2574], ["Ti", 0.13, 0.1655, 0.9407], ["La", 0.192, 0.4076, 0.8748], ["O", 0.1364, 0.9987, 0.6896], ["O", 0.6757, 0.3266, 0.6383], ["O", 0.8476, 0.5961, 0.8922], ["O", 0.1692, 0.5462, 0.6925], ["O", 0.1556, 0.4753, 0.7749], ["O", 0.881, 0.8199, 0.7334], ["O", 0.1484, 0.3115, 0.961], ["O", 0.814, 0.4512, 0.8355], ["Ti", 0.3764, 0.7903, 0.89], ["Ti", 0.4684, 0.4649, 0.7524], ["O", 0.6444, 0.2238, 0.7468], ["O", 0.4394, 0.6801, 0.9048], ["O", 0.3273, 0.8937, 0.8214], ["O", 0.8116, 0.7864, 0.6799], ["O", 0.5031, 0.1638, 0.8071], ["O", 0.4624, 0.0324, 0.962], ["O", 0.5013, 0.4936, 0.6389], ["Ti", 0.1454, 0.6719, 0.6664], ["O", 0.2808, 0.0419, 0.7713], ["La", 0.6221, 0.4394, 0.8727], ["O", 0.6208, 0.3556, 0.9613], ["O", 0.7526, 0.2822, 0.696], ["O", 0.8505, 0.4139, 0.7799], ["O", 0.4581, 0.2533, 0.6817], ["Ti", 0.7752, 0.6552, 0.7144], ["O", 0.2889, 0.7181, 0.7435], ["O", 0.1005, 0.6092, 0.811], ["Ti", 0.3068, 0.9988, 0.9433], ["Ti", 0.8468, 0.18, 0.9205], ["O", 0.9635, 0.9617, 0.6404], ["O", 0.0306, 0.5107, 0.6422], ["O", 0.3907, 0.2675, 0.739], ["O", 0.9108, 0.3143, 0.8912], ["O", 0.6315, 0.7857, 0.9591], ["La", 0.222, 0.0485, 0.8236], ["O", 0.1865, 0.0469, 0.9152], ["O", 0.5621, 0.8991, 0.8103], ["O", 0.3573, 0.9219, 0.911], ["Ti", 0.5234, 0.097, 0.8929], ["O", 0.326, 0.5384, 0.8323], ["O", 0.89, 0.0609, 0.6961], ["O", 0.649, 0.2456, 0.8711], ["O", 0.1401, 0.8228, 0.6392], ["Ti", 0.0321, 0.8655, 0.666], ["O", 0.8498, 0.8383, 0.9067], ["O", 0.6051, 0.5066, 0.8256], ["Ti", 0.0055, 0.4315, 0.8011], ["O", 0.2973, 0.3218, 0.9121], ["O", 0.9641, 0.9697, 0.7772], ["O", 0.5704, 0.3849, 0.7749], ["Ti", 0.4572, 0.8391, 0.6578], ["O", 0.4567, 0.4842, 0.9634], ["O", 0.3844, 0.36, 0.8558], ["O", 0.8387, 0.123, 0.6415], ["O", 0.737, 0.1522, 0.8308], ["Ti", 0.5098, 0.0103, 0.8281], ["Ti", 0.6868, 0.6472, 0.6527], ["La", 0.6041, 0.0255, 0.7217], ["O", 0.6012, 0.5915, 0.7291], ["O", 0.2953, 0.4495, 0.7375], ["La", 0.0173, 0.3114, 0.6767], ["O", 0.0443, 0.8261, 0.8108], ["O", 0.7689, 0.0086, 0.7507], ["O", 0.5002, 0.9416, 0.8665], ["Ti", 0.3323, 0.3241, 0.6544], ["O", 0.602, 0.5361, 0.9184], ["O", 0.2382, 0.2758, 0.6882], ["Ti", 0.3074, 0.1643, 0.7065], ["O", 0.9901, 0.3891, 0.73], ["O", 0.0093, 0.3699, 0.8388], ["O", 0.0873, 0.1727, 0.74], ["O", 0.323, 0.8183, 0.6814], ["O", 0.3546, 0.0239, 0.7172], ["O", 0.4765, 0.2285, 0.9112], ["Ti", 0.1438, 0.2929, 0.7706], ["Ti", 0.7992, 0.6723, 0.9222], ["O", 0.4599, 0.9738, 0.7624], ["Ti", 0.8261, 0.2989, 0.854], ["La", 0.3411, 0.7069, 0.7966], ["Ti", 0.8228, 0.3778, 0.7391], ["O", 0.6887, 0.522, 0.6812], ["O", 0.6581, 0.7976, 0.6371], ["Ti", 0.4883, 0.357, 0.9413], ["O", 0.2701, 0.2885, 0.797], ["O", 0.3305, 0.6819, 0.6376], ["Ti", 0.6505, 0.3392, 0.6748], ["O", 0.6624, 0.0813, 0.9108], ["O", 0.3436, 0.6575, 0.9606], ["Ti", 0.4798, 0.6477, 0.9426], ["O", 0.9861, 0.2358, 0.7901], ["O", 0.847, 0.6659, 0.9587], ["O", 0.0655, 0.8966, 0.865], ["O", 0.308, 0.1783, 0.6351], ["Ti", 0.9723, 0.9777, 0.8811], ["O", 0.0215, 0.0207, 0.9625], ["O", 0.2176, 0.6623, 0.8744], ["O", 0.0192, 0.7043, 0.6844], ["Ti", 0.4763, 0.1721, 0.7692], ["Ti", 0.192, 0.5376, 0.7322], ["Ti", 0.801, 0.9656, 0.6638], ["Ti", 0.7191, 0.4765, 0.8003], ["Ti", 0.9185, 0.006, 0.7381], ["O", 0.0919, 0.784, 0.7532], ["Ti", 0.9713, 0.8036, 0.7762], ["O", 0.3733, 0.1005, 0.8645], ["O", 0.3223, 0.1813, 0.9607], ["O", 0.4993, 0.988, 0.6368], ["Ti", 0.2791, 0.9032, 0.7471], ["O", 0.8444, 0.2096, 0.9581], ["O", 0.1419, 0.1613, 0.8658], ["La", 0.8088, 0.0079, 0.8083], ["O", 0.9812, 0.1282, 0.9125], ["O", 0.1763, 0.8566, 0.9618], ["O", 0.6211, 0.9053, 0.6812], ["O", 0.825, 0.5335, 0.729], ["La", 0.0306, 0.6855, 0.8536], ["O", 0.4631, 0.5593, 0.7836], ["O", 0.8664, 0.9729, 0.8528], ["O", 0.823, 0.6561, 0.6333], ["Ti", 0.4073, 0.4439, 0.8199], ["O", 0.1876, 0.3441, 0.6384], ["O", 0.803, 0.6432, 0.785], ["Ti", 0.2896, 0.1777, 0.8881]]}, "structure_after_r2scan": {"lattice_angstrom": [[9.567, 5.524, 0.0], [-9.567, 5.524, 0.0], [0.0, 0.0, 46.81]], "sites_fractional": [["Ga", 0.0065, 0.5028, 0.6033], ["Ga", 0.1694, 0.8337, 0.5994], ["Ga", 0.9977, 0.9941, 0.6008], ["Ga", 0.1648, 0.3304, 0.5994], ["Ga", 0.3334, 0.6652, 0.5988], ["Ga", 0.335, 0.1669, 0.5984], ["Ga", 0.5026, 0.4991, 0.5973], ["Ga", 0.6666, 0.8281, 0.5978], ["Ga", 0.5035, 0.9996, 0.5981], ["Ga", 0.6713, 0.3322, 0.5992], ["Ga", 0.8388, 0.6645, 0.5949], ["Ga", 0.8332, 0.1598, 0.602], ["N", 0.1674, 0.6663, 0.5859], ["N", 0.3361, 0.0006, 0.5859], ["N", 0.1634, 0.1624, 0.5861], ["N", 0.3333, 0.4974, 0.5856], ["N", 0.5014, 0.8304, 0.5847], ["N", 0.5048, 0.333, 0.5851], ["N", 0.6686, 0.6637, 0.5841], ["N", 0.8335, 0.9965, 0.586], ["N", 0.672, 0.1659, 0.586], ["N", 0.84, 0.4967, 0.5856], ["N", 0.0047, 0.8347, 0.5848], ["N", 0.998, 0.3315, 0.5878], ["Ga", 0.1659, 0.6661, 0.5444], ["Ga", 0.3335, 0.9999, 0.544], ["Ga", 0.1655, 0.1659, 0.5443], ["Ga", 0.3329, 0.4997, 0.5439], ["Ga", 0.5, 0.8328, 0.5436], ["Ga", 0.5011, 0.3333, 0.5437], ["Ga", 0.6665, 0.6665, 0.5429], ["Ga", 0.8339, 0.0003, 0.5443], ["Ga", 0.6682, 0.1667, 0.5443], ["Ga", 0.8349, 0.4985, 0.544], ["Ga", 0.0016, 0.8349, 0.5435], ["Ga", 0.999, 0.3334, 0.5452], ["N", 0.0, 0.5, 0.5302], ["N", 0.1667, 0.8333, 0.5302], ["N", 0.0, 0.0, 0.5302], ["N", 0.1667, 0.3333, 0.5302], ["N", 0.3333, 0.6667, 0.5302], ["N", 0.3333, 0.1667, 0.5302], ["N", 0.5, 0.5, 0.5302], ["N", 0.6667, 0.8333, 0.5302], ["N", 0.5, 0.0, 0.5302], ["N", 0.6667, 0.3333, 0.5302], ["N", 0.8333, 0.6667, 0.5302], ["N", 0.8333, 0.1667, 0.5302], ["Ga", 0.0, 0.5, 0.4884], ["Ga", 0.1667, 0.8333, 0.4884], ["Ga", 0.0, 0.0, 0.4884], ["Ga", 0.1667, 0.3333, 0.4884], ["Ga", 0.3333, 0.6667, 0.4884], ["Ga", 0.3333, 0.1667, 0.4884], ["Ga", 0.5, 0.5, 0.4884], ["Ga", 0.6667, 0.8333, 0.4884], ["Ga", 0.5, 0.0, 0.4884], ["Ga", 0.6667, 0.3333, 0.4884], ["Ga", 0.8333, 0.6667, 0.4884], ["Ga", 0.8333, 0.1667, 0.4884], ["N", 0.1667, 0.6667, 0.4748], ["N", 0.3333, 1.0, 0.4748], ["N", 0.1667, 0.1667, 0.4748], ["N", 0.3333, 0.5, 0.4748], ["N", 0.5, 0.8333, 0.4748], ["N", 0.5, 0.3333, 0.4748], ["N", 0.6667, 0.6667, 0.4748], ["N", 0.8333, 1.0, 0.4748], ["N", 0.6667, 0.1667, 0.4748], ["N", 0.8333, 0.5, 0.4748], ["N", 0.0, 0.8333, 0.4748], ["N", 1.0, 0.3333, 0.4748], ["Ga", 0.1667, 0.6667, 0.4329], ["Ga", 0.3333, 1.0, 0.4329], ["Ga", 0.1667, 0.1667, 0.4329], ["Ga", 0.3333, 0.5, 0.4329], ["Ga", 0.5, 0.8333, 0.4329], ["Ga", 0.5, 0.3333, 0.4329], ["Ga", 0.6667, 0.6667, 0.4329], ["Ga", 0.8333, 1.0, 0.4329], ["Ga", 0.6667, 0.1667, 0.4329], ["Ga", 0.8333, 0.5, 0.4329], ["Ga", 0.0, 0.8333, 0.4329], ["Ga", 1.0, 0.3333, 0.4329], ["N", 0.0, 0.5, 0.4193], ["N", 0.1667, 0.8333, 0.4193], ["N", 0.0, 0.0, 0.4193], ["N", 0.1667, 0.3333, 0.4193], ["N", 0.3333, 0.6667, 0.4193], ["N", 0.3333, 0.1667, 0.4193], ["N", 0.5, 0.5, 0.4193], ["N", 0.6667, 0.8333, 0.4193], ["N", 0.5, 0.0, 0.4193], ["N", 0.6667, 0.3333, 0.4193], ["N", 0.8333, 0.6667, 0.4193], ["N", 0.8333, 0.1667, 0.4193], ["Ga", 0.0, 0.5, 0.3775], ["Ga", 0.1667, 0.8333, 0.3775], ["Ga", 0.0, 0.0, 0.3775], ["Ga", 0.1667, 0.3333, 0.3775], ["Ga", 0.3333, 0.6667, 0.3775], ["Ga", 0.3333, 0.1667, 0.3775], ["Ga", 0.5, 0.5, 0.3775], ["Ga", 0.6667, 0.8333, 0.3775], ["Ga", 0.5, 0.0, 0.3775], ["Ga", 0.6667, 0.3333, 0.3775], ["Ga", 0.8333, 0.6667, 0.3775], ["Ga", 0.8333, 0.1667, 0.3775], ["N", 0.1667, 0.6667, 0.3638], ["N", 0.3333, 1.0, 0.3638], ["N", 0.1667, 0.1667, 0.3638], ["N", 0.3333, 0.5, 0.3638], ["N", 0.5, 0.8333, 0.3638], ["N", 0.5, 0.3333, 0.3638], ["N", 0.6667, 0.6667, 0.3638], ["N", 0.8333, 1.0, 0.3638], ["N", 0.6667, 0.1667, 0.3638], ["N", 0.8333, 0.5, 0.3638], ["N", 0.0, 0.8333, 0.3638], ["N", 1.0, 0.3333, 0.3638], ["H", 0.3333, 1.0, 0.342], ["H", 0.1667, 0.1667, 0.342], ["H", 0.3333, 0.5, 0.342], ["H", 0.5, 0.8333, 0.342], ["H", 0.6667, 0.6667, 0.342], ["H", 0.6667, 0.1667, 0.342], ["H", 0.8333, 0.5, 0.342], ["H", 0.0, 0.8333, 0.342], ["H", 1.0, 0.3333, 0.342], ["Ga", 0.9978, 0.5005, 0.0061], ["Ga", 0.1644, 0.8385, 0.0004], ["Ga", 0.9999, 0.0022, 0.001], ["Ga", 0.167, 0.3347, 0.9999], ["Ga", 0.3335, 0.6685, 0.9997], ["Ga", 0.33, 0.1696, 0.0014], ["Ga", 0.4957, 0.5004, 0.0026], ["Ga", 0.6629, 0.832, 0.9983], ["Ga", 0.4958, 0.0052, 0.9997], ["Ga", 0.6602, 0.3339, 0.9993], ["Ga", 0.8337, 0.6696, 0.9976], ["Ga", 0.8329, 0.1718, 0.997], ["N", 0.1658, 0.6694, 0.0129], ["N", 0.3298, 0.0029, 0.0151], ["N", 0.165, 0.1695, 0.0152], ["N", 0.3291, 0.5021, 0.0148], ["N", 0.499, 0.8381, 0.0129], ["N", 0.4971, 0.3345, 0.0151], ["N", 0.6673, 0.6678, 0.0133], ["N", 0.829, 0.0022, 0.0118], ["N", 0.6674, 0.1709, 0.0126], ["N", 0.8302, 0.5006, 0.013], ["N", 0.9964, 0.8329, 0.0139], ["N", 0.9989, 0.3341, 0.0137], ["Ga", 0.1685, 0.6687, 0.0557], ["Ga", 0.3333, 0.0008, 0.0558], ["Ga", 0.1669, 0.1671, 0.0559], ["Ga", 0.3323, 0.4998, 0.0558], ["Ga", 0.5005, 0.8345, 0.0547], ["Ga", 0.4993, 0.333, 0.056], ["Ga", 0.6675, 0.6675, 0.055], ["Ga", 0.8322, 0.0002, 0.0543], ["Ga", 0.667, 0.1672, 0.0545], ["Ga", 0.831, 0.5002, 0.0555], ["Ga", 0.9993, 0.8332, 0.0552], ["Ga", 0.9999, 0.3314, 0.0557], ["N", 0.0, 0.5, 0.0692], ["N", 0.1667, 0.8333, 0.0692], ["N", 0.0, 0.0, 0.0692], ["N", 0.1667, 0.3333, 0.0692], ["N", 0.3333, 0.6667, 0.0692], ["N", 0.3333, 0.1667, 0.0692], ["N", 0.5, 0.5, 0.0692], ["N", 0.6667, 0.8333, 0.0692], ["N", 0.5, 0.0, 0.0692], ["N", 0.6667, 0.3333, 0.0692], ["N", 0.8333, 0.6667, 0.0692], ["N", 0.8333, 0.1667, 0.0692], ["Ga", 0.0, 0.5, 0.111], ["Ga", 0.1667, 0.8333, 0.111], ["Ga", 0.0, 0.0, 0.111], ["Ga", 0.1667, 0.3333, 0.111], ["Ga", 0.3333, 0.6667, 0.111], ["Ga", 0.3333, 0.1667, 0.111], ["Ga", 0.5, 0.5, 0.111], ["Ga", 0.6667, 0.8333, 0.111], ["Ga", 0.5, 0.0, 0.111], ["Ga", 0.6667, 0.3333, 0.111], ["Ga", 0.8333, 0.6667, 0.111], ["Ga", 0.8333, 0.1667, 0.111], ["N", 0.1667, 0.6667, 0.1246], ["N", 0.3333, 1.0, 0.1246], ["N", 0.1667, 0.1667, 0.1246], ["N", 0.3333, 0.5, 0.1246], ["N", 0.5, 0.8333, 0.1246], ["N", 0.5, 0.3333, 0.1246], ["N", 0.6667, 0.6667, 0.1246], ["N", 0.8333, 1.0, 0.1246], ["N", 0.6667, 0.1667, 0.1246], ["N", 0.8333, 0.5, 0.1246], ["N", 0.0, 0.8333, 0.1246], ["N", 1.0, 0.3333, 0.1246], ["Ga", 0.1667, 0.6667, 0.1664], ["Ga", 0.3333, 1.0, 0.1664], ["Ga", 0.1667, 0.1667, 0.1664], ["Ga", 0.3333, 0.5, 0.1664], ["Ga", 0.5, 0.8333, 0.1664], ["Ga", 0.5, 0.3333, 0.1664], ["Ga", 0.6667, 0.6667, 0.1664], ["Ga", 0.8333, 1.0, 0.1664], ["Ga", 0.6667, 0.1667, 0.1664], ["Ga", 0.8333, 0.5, 0.1664], ["Ga", 0.0, 0.8333, 0.1664], ["Ga", 1.0, 0.3333, 0.1664], ["N", 0.0, 0.5, 0.1801], ["N", 0.1667, 0.8333, 0.1801], ["N", 0.0, 0.0, 0.1801], ["N", 0.1667, 0.3333, 0.1801], ["N", 0.3333, 0.6667, 0.1801], ["N", 0.3333, 0.1667, 0.1801], ["N", 0.5, 0.5, 0.1801], ["N", 0.6667, 0.8333, 0.1801], ["N", 0.5, 0.0, 0.1801], ["N", 0.6667, 0.3333, 0.1801], ["N", 0.8333, 0.6667, 0.1801], ["N", 0.8333, 0.1667, 0.1801], ["Ga", 0.0, 0.5, 0.2219], ["Ga", 0.1667, 0.8333, 0.2219], ["Ga", 0.0, 0.0, 0.2219], ["Ga", 0.1667, 0.3333, 0.2219], ["Ga", 0.3333, 0.6667, 0.2219], ["Ga", 0.3333, 0.1667, 0.2219], ["Ga", 0.5, 0.5, 0.2219], ["Ga", 0.6667, 0.8333, 0.2219], ["Ga", 0.5, 0.0, 0.2219], ["Ga", 0.6667, 0.3333, 0.2219], ["Ga", 0.8333, 0.6667, 0.2219], ["Ga", 0.8333, 0.1667, 0.2219], ["N", 0.1667, 0.6667, 0.2356], ["N", 0.3333, 1.0, 0.2356], ["N", 0.1667, 0.1667, 0.2356], ["N", 0.3333, 0.5, 0.2356], ["N", 0.5, 0.8333, 0.2356], ["N", 0.5, 0.3333, 0.2356], ["N", 0.6667, 0.6667, 0.2356], ["N", 0.8333, 1.0, 0.2356], ["N", 0.6667, 0.1667, 0.2356], ["N", 0.8333, 0.5, 0.2356], ["N", 0.0, 0.8333, 0.2356], ["N", 1.0, 0.3333, 0.2356], ["H", 0.3333, 1.0, 0.2574], ["H", 0.1667, 0.1667, 0.2574], ["H", 0.3333, 0.5, 0.2574], ["H", 0.5, 0.8333, 0.2574], ["H", 0.6667, 0.6667, 0.2574], ["H", 0.6667, 0.1667, 0.2574], ["H", 0.8333, 0.5, 0.2574], ["H", 0.0, 0.8333, 0.2574], ["H", 1.0, 0.3333, 0.2574], ["Ti", 0.1368, 0.165, 0.9414], ["La", 0.2004, 0.4136, 0.8757], ["O", 0.1597, 0.0181, 0.6859], ["O", 0.6897, 0.3333, 0.6381], ["O", 0.8581, 0.5989, 0.8928], ["O", 0.1861, 0.5547, 0.6928], ["O", 0.1609, 0.4768, 0.7761], ["O", 0.8746, 0.8228, 0.7337], ["O", 0.1548, 0.3124, 0.9614], ["O", 0.8176, 0.4541, 0.8358], ["Ti", 0.3845, 0.7941, 0.8904], ["Ti", 0.4677, 0.4582, 0.7528], ["O", 0.6495, 0.2319, 0.7449], ["O", 0.4446, 0.681, 0.9052], ["O", 0.3305, 0.8941, 0.8229], ["O", 0.8168, 0.7859, 0.6803], ["O", 0.5133, 0.1668, 0.8082], ["O", 0.4712, 0.038, 0.9627], ["O", 0.5077, 0.5063, 0.6379], ["Ti", 0.178, 0.6843, 0.6662], ["O", 0.2856, 0.0448, 0.7741], ["La", 0.6308, 0.4461, 0.8724], ["O", 0.6253, 0.3589, 0.9619], ["O", 0.7876, 0.3048, 0.6948], ["O", 0.8543, 0.4175, 0.7798], ["O", 0.5013, 0.2059, 0.6868], ["Ti", 0.771, 0.659, 0.7152], ["O", 0.2885, 0.7187, 0.7464], ["O", 0.1071, 0.6165, 0.8107], ["Ti", 0.3171, 0.0041, 0.9433], ["Ti", 0.8568, 0.1827, 0.9211], ["O", 0.969, 0.9578, 0.6399], ["O", 0.044, 0.5215, 0.6426], ["O", 0.3985, 0.2585, 0.7388], ["O", 0.9273, 0.3192, 0.8925], ["O", 0.6342, 0.7886, 0.9597], ["La", 0.23, 0.0545, 0.8249], ["O", 0.1957, 0.051, 0.9159], ["O", 0.5678, 0.9014, 0.8112], ["O", 0.369, 0.9257, 0.9119], ["Ti", 0.5362, 0.1028, 0.8936], ["O", 0.3358, 0.542, 0.8338], ["O", 0.9173, 0.0728, 0.6943], ["O", 0.6697, 0.2624, 0.8758], ["O", 0.1627, 0.836, 0.6388], ["Ti", 0.0533, 0.8714, 0.6654], ["O", 0.8572, 0.8409, 0.9078], ["O", 0.6103, 0.5115, 0.8261], ["Ti", 0.0098, 0.4369, 0.8015], ["O", 0.3114, 0.3268, 0.9132], ["O", 0.9555, 0.9734, 0.777], ["O", 0.5711, 0.3836, 0.7762], ["Ti", 0.4887, 0.8425, 0.6562], ["O", 0.4625, 0.4882, 0.9636], ["O", 0.3897, 0.3595, 0.8565], ["O", 0.8497, 0.1304, 0.6414], ["O", 0.7426, 0.1562, 0.8339], ["Ti", 0.513, 0.0113, 0.8286], ["Ti", 0.6958, 0.6515, 0.6532], ["La", 0.5804, 0.0293, 0.7178], ["O", 0.5982, 0.5929, 0.7303], ["O", 0.2968, 0.4463, 0.7388], ["La", 0.0058, 0.3257, 0.6769], ["O", 0.0429, 0.835, 0.8119], ["O", 0.7657, 0.0214, 0.7465], ["O", 0.5098, 0.9473, 0.8674], ["Ti", 0.3384, 0.3457, 0.6524], ["O", 0.6119, 0.5382, 0.9187], ["O", 0.3099, 0.3084, 0.6891], ["Ti", 0.3351, 0.1621, 0.7046], ["O", 0.002, 0.4034, 0.7307], ["O", 0.0193, 0.385, 0.8402], ["O", 0.0818, 0.1808, 0.7414], ["O", 0.3608, 0.827, 0.6817], ["O", 0.334, 0.9984, 0.7192], ["O", 0.4808, 0.2234, 0.9133], ["Ti", 0.1454, 0.2944, 0.7722], ["Ti", 0.809, 0.6741, 0.9224], ["O", 0.4676, 0.9839, 0.7632], ["Ti", 0.8364, 0.3066, 0.8557], ["La", 0.3499, 0.7046, 0.7978], ["Ti", 0.828, 0.3841, 0.739], ["O", 0.6781, 0.5188, 0.6814], ["O", 0.6581, 0.7999, 0.6376], ["Ti", 0.495, 0.361, 0.941], ["O", 0.2721, 0.2869, 0.7984], ["O", 0.338, 0.6862, 0.6377], ["Ti", 0.6699, 0.346, 0.6749], ["O", 0.6736, 0.0814, 0.9116], ["O", 0.3463, 0.6586, 0.9609], ["Ti", 0.4838, 0.6503, 0.9431], ["O", 0.9891, 0.2426, 0.7927], ["O", 0.8539, 0.6665, 0.9592], ["O", 0.0785, 0.9017, 0.8665], ["O", 0.3402, 0.2024, 0.6365], ["Ti", 0.9812, 0.98, 0.8819], ["O", 0.0276, 0.0207, 0.9631], ["O", 0.2237, 0.6665, 0.8755], ["O", 0.0544, 0.7225, 0.6847], ["Ti", 0.4814, 0.1704, 0.7701], ["Ti", 0.1986, 0.5398, 0.733], ["Ti", 0.8216, 0.9757, 0.6637], ["Ti", 0.723, 0.4776, 0.8006], ["Ti", 0.914, 0.0135, 0.7373], ["O", 0.0855, 0.7856, 0.7549], ["Ti", 0.9669, 0.8095, 0.7775], ["O", 0.3909, 0.1105, 0.8654], ["O", 0.3272, 0.1839, 0.9614], ["O", 0.5234, 0.9917, 0.6364], ["Ti", 0.2736, 0.8979, 0.7511], ["O", 0.852, 0.2133, 0.9587], ["O", 0.1495, 0.164, 0.8674], ["La", 0.8138, 0.0146, 0.8094], ["O", 0.9896, 0.1284, 0.9135], ["O", 0.1849, 0.862, 0.9618], ["O", 0.6451, 0.9189, 0.6819], ["O", 0.8253, 0.5378, 0.7286], ["La", 0.0387, 0.6896, 0.8535], ["O", 0.4632, 0.5541, 0.7841], ["O", 0.8749, 0.9731, 0.8534], ["O", 0.8318, 0.6573, 0.634], ["Ti", 0.4134, 0.4443, 0.8205], ["O", 0.1792, 0.3398, 0.6392], ["O", 0.803, 0.6446, 0.7854], ["Ti", 0.3008, 0.1832, 0.8887]]}, "definitions": "The barrier for holes is the channel's valence edge less the insulator's, and that for electrons is the insulator's conduction edge less the channel's. By our own rule, the glass's valence edge passes over one filled level for every 20 anions, which in oxides usually puts it 0.2 to 0.7 eV under the highest, and with nitrogen can put it further. Its conduction edge passes over up to as many empty levels that are spread over fewer than ten atoms.", "run_times": ["r²SCAN and HSE06 on the channel's crystal (4 atoms): 11 s on 16 vCPUs (Intel Xeon).", "melt, quench and vibrations of the glass with PET-MAD, 6 runs (116 atoms): 938 to 2,749 s each on 4 vCPUs (AMD EPYC, Intel Xeon).", "r²SCAN relaxation of the glass in the DFT code, 6 runs (116 atoms): 180 to 1,814 s each on 16 vCPUs (AMD EPYC, Intel Xeon).", "levels of the glass in the DFT code, once with HSE06 and twice with dielectric-dependent PBE0, 6 runs (116 atoms): 400 to 1,444 s each on 16 vCPUs (AMD EPYC, Intel Xeon).", "melt and quench of the insulator on the channel with PET-MAD, 10 runs (293 atoms): 932 to 1,775 s each on 16 vCPUs (AMD EPYC).", "r²SCAN relaxation of the stack in the DFT code, 10 runs (383 atoms): 616 to 1,020 s each on 16 vCPUs (AMD EPYC, Intel Xeon)."]}